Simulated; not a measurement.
{"formula": "KYZnBr6", "space_group": "P-31c", "property": "effective masses", "method": {"name": "r²SCAN+rVV10 without spin–orbit coupling or phonons, as the bare bands' conductivity masses, averaged over each edge's carriers at 300 K", "program": "The DFT code and BoltzTraP2 26.3.1", "known_error": "We have no test on bands as narrow as its holes', whose masses depend strongly on the functional, and whose real carriers often hop as small polarons, while in our tests the electrons' masses of 12 semiconductors were 8% off HSE06's."}, "notes": ["A carrier's mass is the harmonic mean over directions.", "The distance to the next band is the least at one k-point, among the states within 0.1 eV of the edge.", "Spin–orbit coupling splits a degenerate valence top, and can make the holes' density-of-states mass lighter.", "The remaining notes are on the crystal's structure and ground state.", "The gap of a halide in r²SCAN+rVV10 is typically 25 to 35% too narrow, by our tests."], "values": {"electron_mass_mₑ": 1.3, "electron_masses_by_direction_mₑ": {"in the ab plane": 0.93, "along c": 10}, "electron_density_of_states_mass_mₑ": 1.8, "effective_density_of_conduction_states_at_300_K_per_cm3": 6.3e+19, "conduction_bottom_at": "Γ", "distance_to_the_next_conduction_band_eV": 0.0, "hole_mass_mₑ": 5.2, "hole_masses_by_direction_mₑ": {"in the ab plane": 4.0, "along c": 13}, "hole_density_of_states_mass_mₑ": 8.8, "effective_density_of_valence_states_at_300_K_per_cm3": 6.6e+20, "valence_top_at": "Γ", "distance_to_the_next_valence_band_eV": 0.0}, "structure": {"cell": {"a": 7, "c": 13.859}, "sites": [["K", "2b", 0, 0, 0], ["Y", "2c", "1/3", "2/3", 0.25], ["Zn", "2d", "2/3", "1/3", 0.25], ["Br", "12i", 0.0181, 0.3784, 0.6378]], "relaxed_in": "r²SCAN+rVV10", "starting_structure": "a calculated one from the Alexandria database"}, "ground_state": {"method": "r²SCAN+rVV10", "program": "dft", "energy_above_hull_meV_per_atom": 49, "magnetic_order": "none"}, "notes_on_the_results": {"notes": ["Two bands meet at the valence top, to within 5 meV."]}, "run_times": {"this_property": ["r²SCAN+rVV10 single point with band energies, 5 runs (18 atoms, 32 k-points): from 8 s (bands at 17 k-points) to 56 s (bands at 320 k-points) on 16 vCPUs, summing to 2.6 min.", "BoltzTraP2, band interpolation and Boltzmann transport (18 atoms, 16 bands, 235 irreducible k-points): 6 s on 4 vCPUs (AMD EPYC).", "Together these used 43 vCPU-minutes."]}}